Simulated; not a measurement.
{"formula": "Tl3UCl6", "space_group": "P2_1/c", "property": "relaxed structure and formation energy", "method": {"name": "r²SCAN+U (U = 1 eV on uranium)", "program": "dft", "known_error": "On oxides and halides of Ce and uranium in our tests, it missed measured formation enthalpies by 0.04 eV per atom on average."}, "notes": ["A learned potential took the relaxation's first steps, and DFT finished it. No distortion of lower symmetry was looked for, except any that an order of spins or orbitals brings, so the crystal may be unstable against one.", "The values with spin–orbit coupling rest on a further run, with no atom moved and the spins started along c. All the others leave it out.", "The hull is built from a list of measured and predicted phases of these elements, in the same method. Most of those were relaxed by a learned potential and then loosely by DFT, which in a few left the potential's cell as it was.", "The energies of the metals with a U, and of O₂, F₂ and Cl₂, each have a shift that is fitted to measured formation enthalpies.", "A label such as Tl1 counts that element's sites, in the structure's order.", "The formation energy is relative to hcp Tl, uranium's fitted energy and Cl₂'s fitted energy.", "Our list of phases has no other structure of this formula, so none was compared.", "The moments on uranium are the spins alone, without the orbital moment, which opposes the spin and is usually as large or larger. The real moments on uranium, and their order, may be quite different, or they may vanish.", "Uranium has no stable isotope, so this crystal is radioactive.", "The formation energy isn't corrected for spin–orbit coupling.", "In our tests on UO₂, CeO₂ and CeF₃, the gap in r²SCAN+U was about 1 to 3 eV too narrow (against the measured gaps in Chen and Kaltsoyannis, J. Phys. Chem. C 126, 11426, 2022; Lukens et al., Chemical Science, 2023; and Itoh et al., Journal of Luminescence, 2009).", "With spin–orbit coupling a gap in r²SCAN+U is usually too narrow, so it needn't be nearer the real one than the gap without.", "r²SCAN+U can choose the wrong magnetic order, or give one to a crystal that really has none."], "caution": "Some of these results are doubtful; see the notes after them.", "structure": {"cell": {"a": 7.441, "b": 8.348, "c": 12.576, "beta": 121.2}, "sites": [["Tl", "2a", 0, 0, 0], ["Tl", "4e", 0.2013, 0.0804, 0.736], ["U", "2d", 0.5, 0, 0.5], ["Cl", "4e", 0.1426, 0.1631, 0.4547], ["Cl", "4e", 0.2593, 0.7232, 0.4166], ["Cl", "4e", 0.4119, 0.0697, 0.2623]], "relaxed_in": "r²SCAN+U (U = 1 eV on uranium)", "before_relaxation": {"source": "a calculated one from the Alexandria database", "space_group": "P2_1/c", "cell": {"a": 7.6, "b": 8.318, "c": 13.042, "beta": 122.39}, "sites": [["Tl", "2a", 0, 0, 0], ["Tl", "4e", 0.2071, 0.0694, 0.7317], ["U", "2d", 0.5, 0, 0.5], ["Cl", "4e", 0.1532, 0.1673, 0.4557], ["Cl", "4e", 0.2552, 0.7273, 0.417], ["Cl", "4e", 0.4043, 0.0681, 0.2686]]}}, "values": {"formation_energy_eV_per_atom": -1.618, "energy_above_hull_meV_per_atom": 31, "band_gap_eV": 1.76, "gap_is_direct": true, "least_direct_gap_eV": 1.76, "density_g_per_cm3": 5.29, "volume_Å3_per_atom": 33.41, "magnetic_order": "ferromagnetic", "kind_of_order_is_decided_in_this_method": false, "net_moment_μB_per_formula_unit": 3.0, "band_gap_with_spin_orbit_eV": 1.25, "dimensions_of_bonding": 3, "is_polar": false, "nearest_neighbours_Å": {"U–Cl": 2.77, "Tl–Cl": 3.13}, "neighbours": {"Tl1": "6 Cl (2 at 3.16, 2 at 3.18 and 2 at 3.22 Å) [TlCl₆ octahedron, angles 78 to 102°]", "Tl2": "7 Cl at 3.13 to 3.69 Å [1 more Cl at 4.30 Å]", "U": "6 Cl (4 at 2.77 and 2 at 2.78 Å) [UCl₆ octahedron]", "Cl1": "1 U at 2.77 Å and 4 Tl at 3.16 to 3.69 Å", "Cl2": "1 U at 2.78 Å and 3 Tl (1 at 3.22, 1 at 3.28 and 1 at 3.36 Å)", "Cl3": "1 U at 2.77 Å and 3 Tl (1 at 3.13, 1 at 3.18 and 1 at 3.25 Å)"}, "lowest_mixture_of_other_formulas": [{"formula": "Tl2UCl5", "space_group": "Pnma", "share_of_atoms": 0.8, "formation_energy_eV_per_atom": -1.771, "structure_is_from": "Alexandria"}, {"formula": "TlCl", "space_group": "Cmcm", "share_of_atoms": 0.2, "formation_energy_eV_per_atom": -1.166, "structure_is_from": "the Materials Project"}], "energy_above_that_mixture_meV_per_atom": 31}, "notes_on_the_results": {"notes": ["Through its 6 Cl, Tl1 shares faces with 2 Tl, edges with 2 Tl, and corners with 4 Tl (Tl–Cl–Tl 109 to 119°) and 6 U. Through its 7 Cl, Tl2 shares a face with 1 Tl, edges with 4 Tl and 3 U, and corners with 6 Tl and 1 U. Through its 6 Cl, U shares edges with 6 Tl, and corners with 8 Tl.", "The magnetic order is undecided, since the lowest states are too close to rank with confidence. The spins lie 7.4 Å or more apart and hardly couple, so they would be paramagnetic at all but the lowest temperatures.", "Occupations of the f shells' natural orbitals, out of 1 for each spin, with U = 1 eV on uranium: U, majority 0.99 × 3, 0.04 × 3, 0.00 and minority 0.04 × 3, 0.01 × 3, 0.00. These 5f orbitals are found without spin–orbit coupling, which would mix them, so the real states are combinations of them.", "The electrons with a U may settle in several states, and this is the lowest that a search found in this cell.", "The band gap is direct, at the zone-boundary point k = (0.5, 0, 0). Both edges of the gap belong to the majority spin. Here k is in the reciprocal axes of the conventional cell."]}, "run_times": {"relaxation_and_ground_state": ["The learned potential PET-OMat, first guess at the structure, which DFT may not use (20 atoms): 14 s on 4 vCPUs (Intel Xeon).", "r²SCAN+U single point, 7 runs (spin-polarised): from 14 s (20 atoms, 12 k-points, light settings) to 3.9 min (20 atoms, 18 k-points) on 16 vCPUs, summing to 6.2 min.", "r²SCAN+U single point, 7 runs (20 atoms, light settings): from 31 s (12 k-points, spin-polarised) to 75 s (18 k-points, spin-polarised) on 4 vCPUs (Intel Xeon), summing to 6.0 min.", "r²SCAN+U search for the lowest filling of the orbitals, 2 runs (20 atoms, 4 k-points, spin-polarised, light settings): 35 s to 1.9 min each on 4 vCPUs (Intel Xeon).", "r²SCAN+U relaxation, 3 runs (20 atoms, spin-polarised): from 2.3 min (60 k-points, 2 steps) to 7.7 min (18 k-points, 11 steps) on 16 vCPUs, summing to 13 min.", "r²SCAN+U single point with band energies, 3 runs (20 atoms, spin-polarised): from 26 s (12 k-points, bands at 14 k-points) to 1.8 min (60 k-points, bands at 70 k-points) on 16 vCPUs (Intel Xeon), summing to 3.6 min.", "r²SCAN+U+SOC single point with band energies (20 atoms, 12 k-points, bands at 14 k-points): 5.6 min on 16 vCPUs (Intel Xeon).", "r²SCAN+U+SOC single point with band energies (20 atoms, 12 k-points, with a search for the band edges over many further k-points): 16 min on 32 vCPUs (Intel Xeon).", "Together these used 17 vCPU-hours."]}}